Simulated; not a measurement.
{"material": "amorphous La₀.₉Ca₀.₁O₁.₄₅ on Si", "family": "amorphous insulators on silicon, germanium and other cubic channels", "design": {"channel": "Si", "host": "La", "guest": "Ca", "share": 0.1, "nitrogen": 0}, "what": "one cell of amorphous La₀.₉Ca₀.₁O₁.₄₅", "formula": "Ca4La34O55", "method": "Quenched from the melt with the learned potential PET-MAD, which also gave the vibrations, and relaxed with its cell in r²SCAN (our DFT code). The gap with vibrations is from one snapshot, so its difference from the gap at rest is noisy. A gap is at Γ. It passes over one filled level for every 20 anions, and up to as many empty ones that are spread over fewer than ten atoms. The optical permittivity is from r²SCAN in VASP.", "check_against_measurements": {"summary": "This method failed its check, against internal photoemission from one group on 12 channels and photoemission from seven groups on silicon. Between channels, a change in the insulator's conduction edge over the channel's valence edge was 0.68 eV off (root mean square), where 0.5 was allowed and predicting no change gives 0.70. A change of insulator was 0.69 eV off for electrons, against 0.64, and 0.87 for holes, against 0.92. Without silica, both were about twice as far off as predicting no change. Against internal photoemission, the conduction edges of insulators other than silica lay 0.5 eV too low on silicon, on average, and 0.5 eV too high on germanium. Barriers for holes were 0.7 eV too high on average, and Al₂O₃'s and HfO₂'s on silicon 0.9 to 2.3 eV too high. Nine of the alloy channels weren't compared, SiGe among them. The channel's gap, which the barrier for electrons subtracts, is unchecked, as are the density, the permittivity and the bonds.", "properties": {}}, "caveats": ["By our own rule, a cell is partly crystallised if its cations' strongest Bragg peak is over half a perfect crystal's. Glassy ones have 0.15 to 0.4 of it, and some lie between.", "The hybrid's gaps of these glasses can miss those of real films by about 2 eV either way. Silica's is 9.9 eV against a measured 8.9 (Afanas'ev and Stesmans, 2000)."], "quench_ps": 13.8, "partly_crystallised": true, "density_g_cm3": 5.643, "optical_permittivity_zz": 4.03, "gap_ev": {"r2scan": 3.477, "hse06": 4.463, "dielectric_dependent_pbe0": 5.185, "dielectric_dependent_pbe0_with_vibrations": 4.77}, "cations": {"Ca": {"anions_around": 5.5, "median_bond_angstrom": 2.346}, "La": {"anions_around": 6.0, "median_bond_angstrom": 2.444}}, "largest_force_left_ev_angstrom": 0.05, "structure_from_learned_potential": {"lattice_angstrom": [[11.815, 0.0, 0.0], [0.0, 11.815, 0.0], [0.0, 0.0, 11.815]], "sites_fractional": [["La", 0.9594, 0.08, 0.5024], ["La", 0.2509, 0.5274, 0.3487], ["O", 0.35, 0.6969, 0.9607], ["Ca", 0.5249, 0.3047, 0.8772], ["O", 0.6178, 0.7998, 0.4245], ["O", 0.6694, 0.3147, 0.1294], ["O", 0.9109, 0.9459, 0.3375], ["La", 0.4277, 0.7512, 0.4843], ["O", 0.1583, 0.826, 0.8123], ["La", 0.4401, 0.1398, 0.6591], ["O", 0.5702, 0.9106, 0.8954], ["O", 0.8111, 0.8631, 0.7866], ["La", 0.4924, 0.5931, 0.8048], ["La", 0.7525, 0.8081, 0.592], ["O", 0.3647, 0.3411, 0.3276], ["O", 0.0674, 0.6082, 0.3277], ["O", 0.6027, 0.4359, 0.7468], ["O", 0.1087, 0.3659, 0.8511], ["O", 0.9375, 0.4371, 0.1084], ["O", 0.3641, 0.0362, 0.484], ["Ca", 0.1849, 0.7841, 0.0041], ["O", 0.4589, 0.4552, 0.9721], ["La", 0.6699, 0.5877, 0.3708], ["O", 0.4529, 0.1882, 0.0329], ["La", 0.8174, 0.2243, 0.0154], ["O", 0.3235, 0.0181, 0.7536], ["La", 0.0255, 0.7889, 0.4159], ["O", 0.6819, 0.4095, 0.4297], ["O", 0.8334, 0.6063, 0.9293], ["La", 0.2609, 0.4983, 0.9749], ["Ca", 0.4889, 0.3776, 0.4627], ["La", 0.2384, 0.2128, 0.4196], ["La", 0.463, 0.6889, 0.1275], ["La", 0.2782, 0.1521, 0.9667], ["O", 0.3184, 0.544, 0.1704], ["O", 0.8387, 0.3538, 0.8726], ["La", 0.5523, 0.0068, 0.4305], ["O", 0.0984, 0.6163, 0.0034], ["O", 0.6048, 0.1943, 0.7432], ["La", 0.9936, 0.9353, 0.7922], ["La", 0.2128, 0.9552, 0.5971], ["La", 0.7113, 0.5061, 0.0717], ["O", 0.0747, 0.0704, 0.6816], ["O", 0.5665, 0.5357, 0.2061], ["O", 0.3016, 0.5314, 0.774], ["La", 0.7309, 0.2329, 0.3045], ["O", 0.0926, 0.268, 0.5595], ["O", 0.7812, 0.6307, 0.2079], ["O", 0.2173, 0.7706, 0.5057], ["O", 0.8396, 0.7131, 0.4338], ["O", 0.4445, 0.5689, 0.4438], ["La", 0.7346, 0.7849, 0.9605], ["La", 0.5526, 0.0152, 0.0797], ["La", 0.2327, 0.3671, 0.6921], ["O", 0.6008, 0.6428, 0.966], ["O", 0.1166, 0.8398, 0.1865], ["O", 0.8777, 0.8336, 0.1016], ["O", 0.9799, 0.8736, 0.5899], ["O", 0.5911, 0.1959, 0.4704], ["La", 0.9758, 0.6415, 0.1582], ["La", 0.9801, 0.2392, 0.7604], ["La", 0.198, 0.6699, 0.6818], ["La", 0.3903, 0.8664, 0.85], ["La", 0.0744, 0.2978, 0.1652], ["O", 0.9047, 0.1813, 0.189], ["O", 0.335, 0.9505, 0.042], ["O", 0.1373, 0.0262, 0.4212], ["O", 0.6168, 0.8298, 0.126], ["O", 0.1544, 0.1049, 0.1597], ["O", 0.248, 0.3199, 0.0689], ["O", 0.7064, 0.0756, 0.9835], ["O", 0.1496, 0.5136, 0.5652], ["La", 0.6962, 0.0295, 0.7879], ["La", 0.773, 0.5226, 0.7572], ["Ca", 0.9783, 0.4817, 0.931], ["La", 0.9928, 0.4192, 0.4806], ["O", 0.3941, 0.8141, 0.2917], ["O", 0.3553, 0.2521, 0.8074], ["O", 0.9649, 0.1032, 0.9189], ["O", 0.8371, 0.1278, 0.6661], ["O", 0.8635, 0.2433, 0.4454], ["O", 0.6543, 0.0423, 0.2642], ["La", 0.9808, 0.9977, 0.1545], ["La", 0.2621, 0.9477, 0.2455], ["O", 0.3831, 0.744, 0.6858], ["La", 0.7517, 0.8411, 0.2679], ["O", 0.3535, 0.2854, 0.5601], ["La", 0.7212, 0.2804, 0.6007], ["La", 0.4467, 0.3642, 0.1507], ["O", 0.6101, 0.9636, 0.6125], ["O", 0.8827, 0.4051, 0.6421], ["O", 0.6628, 0.6673, 0.6802], ["O", 0.1255, 0.3596, 0.3375]]}, "structure_after_r2scan": {"lattice_angstrom": [[12.106, 0.596, 0.407], [0.596, 11.863, -0.111], [0.407, -0.111, 11.852]], "sites_fractional": [["La", 0.9633, 0.0514, 0.4664], ["La", 0.232, 0.5189, 0.336], ["O", 0.4007, 0.736, 0.93], ["Ca", 0.5313, 0.2877, 0.901], ["O", 0.6381, 0.7913, 0.4323], ["O", 0.6708, 0.3346, 0.1631], ["O", 0.9289, 0.896, 0.3286], ["La", 0.4437, 0.7324, 0.4184], ["O", 0.156, 0.8106, 0.757], ["La", 0.4367, 0.1571, 0.6782], ["O", 0.5876, 0.9377, 0.9083], ["O", 0.8114, 0.8528, 0.7926], ["La", 0.5016, 0.5727, 0.8307], ["La", 0.739, 0.7951, 0.6199], ["O", 0.3714, 0.3441, 0.3347], ["O", 0.0782, 0.6327, 0.285], ["O", 0.64, 0.4324, 0.7579], ["O", 0.1101, 0.3127, 0.8433], ["O", 0.9069, 0.3773, 0.1301], ["O", 0.3699, 0.0588, 0.5003], ["Ca", 0.2129, 0.7344, 0.9197], ["O", 0.4692, 0.4562, 0.9799], ["La", 0.7112, 0.5874, 0.3978], ["O", 0.428, 0.2274, 0.0601], ["La", 0.8061, 0.2352, 0.0228], ["O", 0.3363, 0.0206, 0.7696], ["La", 0.0062, 0.74, 0.4418], ["O", 0.6672, 0.4078, 0.4406], ["O", 0.868, 0.5917, 0.9754], ["La", 0.2728, 0.4581, 0.9975], ["Ca", 0.4753, 0.3911, 0.4717], ["La", 0.2447, 0.2251, 0.4376], ["La", 0.4705, 0.6971, 0.116], ["La", 0.267, 0.1603, 0.9825], ["O", 0.3347, 0.5391, 0.1654], ["O", 0.8621, 0.3551, 0.8868], ["La", 0.5571, 0.0102, 0.4563], ["O", 0.1197, 0.5842, 0.9876], ["O", 0.5992, 0.1994, 0.74], ["La", 0.9839, 0.9141, 0.7458], ["La", 0.2445, 0.9492, 0.6022], ["La", 0.7474, 0.5196, 0.1163], ["O", 0.0689, 0.0481, 0.6347], ["O", 0.5697, 0.5925, 0.2582], ["O", 0.2999, 0.5571, 0.7921], ["La", 0.729, 0.225, 0.3181], ["O", 0.1087, 0.2986, 0.5893], ["O", 0.816, 0.6474, 0.244], ["O", 0.1778, 0.8027, 0.495], ["O", 0.848, 0.6298, 0.5208], ["O", 0.3731, 0.5696, 0.4738], ["La", 0.7227, 0.7748, 0.9523], ["La", 0.5395, 0.0332, 0.0864], ["La", 0.2257, 0.3868, 0.7171], ["O", 0.6295, 0.6095, 0.9867], ["O", 0.1165, 0.835, 0.0766], ["O", 0.8574, 0.8398, 0.0767], ["O", 0.911, 0.8788, 0.5751], ["O", 0.5962, 0.19, 0.4856], ["La", 0.9965, 0.6826, 0.1209], ["La", 0.9818, 0.2258, 0.7392], ["La", 0.2424, 0.6621, 0.6266], ["La", 0.4665, 0.8667, 0.789], ["La", 0.0385, 0.2497, 0.2164], ["O", 0.8777, 0.1353, 0.1746], ["O", 0.3529, 0.0054, 0.0891], ["O", 0.1355, 0.0843, 0.3578], ["O", 0.6127, 0.8337, 0.1242], ["O", 0.1215, 0.0896, 0.1021], ["O", 0.167, 0.3249, 0.0769], ["O", 0.657, 0.1486, 0.9708], ["O", 0.115, 0.5593, 0.5355], ["La", 0.7151, 0.0487, 0.7979], ["La", 0.794, 0.514, 0.7955], ["Ca", 0.0082, 0.4273, 0.9756], ["La", 0.9859, 0.4284, 0.4979], ["O", 0.368, 0.8075, 0.2675], ["O", 0.3552, 0.2799, 0.8307], ["O", 0.9184, 0.0737, 0.8886], ["O", 0.8345, 0.1331, 0.6512], ["O", 0.8889, 0.2375, 0.4118], ["O", 0.6428, 0.0414, 0.2769], ["La", 0.9737, 0.9867, 0.0625], ["La", 0.2207, 0.9409, 0.2102], ["O", 0.3902, 0.7915, 0.6124], ["La", 0.7538, 0.8569, 0.253], ["O", 0.3527, 0.306, 0.5803], ["La", 0.7148, 0.2913, 0.6092], ["La", 0.4763, 0.3792, 0.1703], ["O", 0.5973, 0.9588, 0.6491], ["O", 0.8757, 0.3876, 0.6546], ["O", 0.6412, 0.6977, 0.7588], ["O", 0.1204, 0.3621, 0.3524]]}, "run_times": ["r²SCAN and HSE06 on the channel's crystal in our DFT code (8 atoms): 26 s on 16 vCPUs (Intel Xeon).", "melt, quench and vibrations of the glass with PET-MAD, 6 runs (93 atoms): 1,670 to 1,795 s each on 4 vCPUs (AMD EPYC).", "r²SCAN relaxation of the glass in our DFT code, 6 runs (93 atoms): 299 to 1,258 s each on 16 vCPUs (AMD EPYC, Intel Xeon).", "levels of the glass in our DFT code, once with HSE06 and twice with dielectric-dependent PBE0, 6 runs (93 atoms): 325 to 815 s each on 16 vCPUs (AMD EPYC, Intel Xeon).", "melt and quench of the insulator on the channel with PET-MAD, 10 runs (202 atoms): 505 to 1,480 s each on 16 vCPUs (AMD EPYC, Intel Xeon).", "r²SCAN relaxation of the stack in our DFT code, 10 runs (202 atoms): 169 to 538 s each on 16 vCPUs (AMD EPYC, Intel Xeon)."]}